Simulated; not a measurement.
{"formula": "Y3Mg3IrPt2", "space_group": "P-62m", "property": "optical response and colour of a metal", "method": {"name": "r²SCAN", "program": "dft", "known_error": "In our tests on 21 metals, its reflectance near 633 nm missed the measured one by 4 percentage points in the median, but by 19 to 28 in copper, TiN and AuAl₂, and in an earlier test by 38 in VN."}, "notes": ["The spectrum is that of independent particles, without local fields or spin–orbit coupling. The free electrons' damping isn't calculated, but taken as 0.1 eV. The transitions between bands are smeared by 0.1 eV, and their lifetimes, which would smooth peaks and dips, are left out.", "A reflectance is a flat surface's at normal incidence, and the colour is that of its mirror reflection in daylight. They and ε are means over polarisations. The film is free-standing and has that mean ε, and the sunlight is AM1.5G. The sphere is far smaller than the wavelength, and a value for a range is a mean over photon energy.", "The lowest plasmon is taken as the first energy at which ε₁ rises through zero with an ε₂ under 2, or under 5 if that zero is sharp. The strongest peak of energy loss can lie far higher. Over 8 eV ε₁ often grazes zero, so the plasmon can be many eV wide, and another zero could have counted. Its energy hasn't been tested against measurement."], "structure": {"cell": {"a": 7.299, "c": 4.105}, "sites": [["Y", "3f", 0.4051, 0, 0], ["Mg", "3g", 0.758, 0, 0.5], ["Ir", "1a", 0, 0, 0], ["Pt", "2d", "1/3", "2/3", 0.5]], "relaxed_in": "r²SCAN", "starting_structure": "a calculated one from the Open Quantum Materials Database"}, "values": {"unscreened_plasma_energy_of_free_electrons_eV": 3.11, "least_unscreened_plasma_energy_over_polarisations_eV": 2.52, "polarisation_of_plasmon_and_onset": "along c", "lowest_plasmon_eV": 11.75, "interband_onset_eV": null, "reflectance_percent": {"450 nm": 45, "550 nm": 54, "633 nm": 62, "650 nm": 62}, "permittivity_at_633_nm": {"ε1": -7.8, "ε2": 18}, "interband_ε2": {"0.5 eV": 75, "0.75 eV": 46, "1 eV": 42, "1.25 eV": 26, "1.5 eV": 21, "2 eV": 16, "3 eV": 12, "5 eV": 5.6}, "plasmonic_quality_−ε1/ε2_at_633_nm": 0.44, "colour_CIELAB": {"L*": 79, "a*": 4, "b*": 9, "C*": 10}, "sunlight_absorbed_by_an_opaque_piece_percent": 40, "daylight_through_a_10_nm_film_percent": 32, "width_of_hyperbolic_range_eV": 0.0, "absorption_of_a_small_sphere_in_water_um2_per_um3": {"400 to 700 nm": 20, "700 to 1350 nm": 5.6}, "mean_interband_ε2_from_800_to_2500_nm": 38}, "ground_state": {"method": "r²SCAN", "program": "dft", "energy_above_hull_meV_per_atom": 10, "magnetic_order": "none"}, "notes_on_the_results": {"notes": ["The free electrons' plasma energy is 3.11 eV (2.5 across c and 4.0 along c). The plasmon is given for light polarised along c, where the crystal conducts best. That polarisation's ε₁ first rises through zero at 1.54 eV, but with an ε₂ of 18 that is too damped to count as a plasmon. The lowest zero that is sharp, or has little loss, is the plasmon at 11.75 eV.", "For light polarised along c, the ε₂ of the transitions between bands is already over 1 at 0.3 eV, the lowest energy that is looked at, so no onset is given. A clear window, in which it stays under 1 just above the plasmon, is looked for only where the plasmon lies under 5 eV.", "At 633 nm, depending on the polarisation, it reflects 60% across c and 66% along c, a contrast of 6 points.", "The absorption of a small sphere of it in water has no strong, clear peak between 0.5 and 5 eV, but rises to 94 μm² per μm³ by 5 eV. The sphere's plasmon needs ε₁ near −3.5 and a small ε₂.", "From 1.55 eV to 1.77 eV, ε₁ is negative for one polarisation and positive for another, and that is the widest of several such stretches. But to count as hyperbolic it has to be larger in size than ε₂ in both, and no such range is 0.05 eV wide. Within that stretch it comes nearest at 1.68 eV, where ε is −5.4 + 22i across c and 2.7 + 21i along c."]}, "run_times": {"this_property": ["r²SCAN single point with independent-particle optics (9 atoms, 396 k-points, 145 bands, k·p interpolation between the k-points): 1.8 min on 4 vCPUs (AMD EPYC)."]}}